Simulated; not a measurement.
{"formula": "Eu2BiNbO6", "space_group": "C2/m", "property": "orbital make-up of the electronic states", "method": {"name": "r²SCAN, with Löwdin's projections of the states", "program": "our DFT code", "known_error": "In our tests on 61 crystals, our DFT code and VASP agreed within 0.05 eV on a centre and 1 point on a share nine times in ten, but another choice of orbitals often changes a share by 10 to 60% of itself, and typically moves a centre by 0.1 eV, or by 0.3 for an early metal's d and 0.7 for a metal's p."}, "notes": ["Our DFT code projects the states on free atoms' orbitals, made orthogonal by Löwdin's method, and our own script averages over energy, so counts and shares are approximate.", "A shell's centre is the mean energy of the middle 80% of its filled states, over all its element's atoms, and its marks are the means around their 10% and 90% points. Its count includes its share of the bonds, so a formally empty shell has one too.", "What a shell has below the lowest energy that is counted, as in the 2s bands of N, O and F, is left out, so its count can be short.", "Energies are from the valence-band top, and states are counted down to −12 eV, or −17 for Bi 6s. A shell may have gaps between its marks, so its centre is a mean and needn't be a level. Weight in a distant band can pull a mark far out, and the centre too.", "The shares of the highest filled and the lowest empty state are means over any states that are degenerate with them. Those within 0.3 eV can differ, since a flatter band nearby can outweigh that state.", "The rest of the states lies in shells that aren't named, such as most elements' outer s, or in no orbital, as between the atoms. Most metals' empty p shells aren't projected on, so their neighbours' counts and shares take in part of that weight.", "The d shell of Eu is wide enough to take in part of the neighbours' states, so its weight in the filled states can be too high.", "These states are calculated without spin–orbit coupling, which would split Bi 6p and Eu 4f, and could mix or swap the make-up of the band edges.", "The remaining notes are on the crystal's structure and ground state.", "r²SCAN can make the volume of a compound of divalent Eu 5% too small.", "r²SCAN puts europium's filled 4f states too high, so the real gap may be much wider than r²SCAN's.", "r²SCAN can choose the wrong magnetic order, or give one to a crystal that really has none."], "caution": "The crystal's structure or ground state is in some doubt; see the notes after the results.", "values": {"filled_shells": {"Eu 5d": {"electrons_per_atom": 0.8, "centre_eV": -5.54, "lower_mark_eV": -7.2, "upper_mark_eV": -3.4}, "Eu 4f": {"electrons_per_atom": 6.9, "centre_eV": -0.15, "lower_mark_eV": -0.2, "upper_mark_eV": 0.0}, "Bi 6s": {"electrons_per_atom": 1.7, "centre_eV": -10.5, "lower_mark_eV": -12.4, "upper_mark_eV": -2.8}, "Bi 6p": {"electrons_per_atom": 1.3, "centre_eV": -6.78, "lower_mark_eV": -7.8, "upper_mark_eV": -4.1}, "Nb 4d": {"electrons_per_atom": 2.5, "centre_eV": -6.54, "lower_mark_eV": -7.6, "upper_mark_eV": -3.5}, "O 2p": {"electrons_per_atom": 4.8, "centre_eV": -5.24, "lower_mark_eV": -7.1, "upper_mark_eV": -3.8}}, "shares_within_0.3_eV_of_the_valence_band_top_percent": {"Eu 4f": 97, "O 2p": 1, "Nb 4d": 1, "Eu 5d": 1}, "shares_within_0.3_eV_of_the_conduction_band_bottom_percent": {"Nb 4d": 40, "Bi 6p": 20, "Eu 4f": 19, "O 2p": 8, "Eu 5d": 7, "the rest": 7}, "shares_of_the_highest_filled_state_percent": {"Eu 4f": 97, "O 2p": 2, "Eu 5d": 1}, "shares_of_the_lowest_empty_state_percent": {"Nb 4d": 48, "Bi 6p": 29, "Eu 5d": 10, "O 2p": 5, "Eu 4f": 1, "the rest": 7}, "other_spins_edge_below_the_valence_band_top_eV": 2.33, "other_spins_edge_above_the_conduction_band_bottom_eV": 0.04, "top_and_bottom_have_opposite_spins": true}, "structure": {"cell": {"a": 10.042, "b": 5.861, "c": 5.96, "beta": 123.69}, "sites": [["Eu", "4i", 0.2463, 0, 0.7231], ["Bi", "2a", 0, 0, 0], ["Nb", "2d", 0, 0.5, 0.5], ["O", "4i", 0.2771, 0, 0.162], ["O", "8j", 0.0685, 0.2619, 0.3432]], "relaxed_in": "r²SCAN", "starting_structure": "a calculated one from the Open Quantum Materials Database"}, "ground_state": {"method": "r²SCAN", "program": "our DFT code", "energy_above_hull_meV_per_atom": 146, "magnetic_order": "ferromagnetic", "kind_of_order_is_decided_in_this_method": false}, "notes_on_the_results": {"notes": ["The remaining notes are on the crystal's structure and ground state.", "Going by its formulas, the lowest mixture of competing phases holds more trivalent Eu than the crystal does. r²SCAN binds that ion too weakly, and so puts the crystal too low against that mixture.", "The magnetic order is undecided, since the lowest states are too close to rank with confidence."]}, "run_times": {"this_property": ["Our DFT code, r²SCAN single point with density of states (10 atoms, 448 k-points, 1,584-point k-mesh for the density of states, spin-polarised): 1.8 min on 16 vCPUs (Intel Xeon)."]}}